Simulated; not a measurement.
{"formula": "Ag2SnCl4", "space_group": "I4_1/amd", "property": "Bader charges", "method": {"name": "r²SCAN+rVV10, with Bader's analysis of the density", "program": "our DFT code", "known_error": "In our tests on over 100 crystals, our DFT code's and VASP's mean charges of an element differed by 0.01 e in the median, and by about 0.3 e at most, in perchlorates, where our DFT code's match a calculation with all the electrons."}, "notes": ["A Bader charge is not an oxidation state: in a salt it's usually smaller, and in an alloy it also counts how the atoms share the space.", "Our own script averages the atoms' charges, and gives any maximum of the density on a bond between two like atoms of a non-metal or metalloid to those atoms.", "The values leave out spin–orbit coupling.", "The remaining notes are on the crystal's structure and ground state.", "r²SCAN+rVV10 puts Cu's and Ag's filled d levels too high, so such a compound's gap is typically 1 to 2 eV too narrow, and can close."], "values": {"mean_charges_e": {"Ag": 0.62, "Sn": 1.36, "Cl": -0.65}, "mean_basin_volumes_Å3": {"Ag": 19.7, "Sn": 21.2, "Cl": 26.5}}, "structure": {"origin_choice": 2, "cell": {"a": 8.869, "c": 8.459}, "sites": [["Ag", "8c", 0, 0, 0], ["Sn", "4b", 0, 0.25, 0.375], ["Cl", "16h", 0, 0.0612, 0.6945]], "relaxed_in": "r²SCAN+rVV10", "starting_structure": "a calculated one from the Alexandria database"}, "ground_state": {"method": "r²SCAN+rVV10", "program": "our DFT code", "energy_above_hull_meV_per_atom": 43, "magnetic_order": "none"}, "run_times": {"this_property": ["Our DFT code, r²SCAN+rVV10 single point with Bader charges (14 atoms, 5×5×5 k-mesh): 24 s on 4 vCPUs (Intel Xeon)."]}}